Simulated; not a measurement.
{"formula": "MnBPO4(OH)2", "space_group": "P3_221", "property": "effective masses", "method": {"name": "r²SCAN+U without spin–orbit coupling or phonons, as the bare bands' conductivity masses, averaged over each edge's carriers at 300 K", "program": "The DFT code and BoltzTraP2 26.3.1"}, "notes": ["A carrier's mass is the harmonic mean over directions.", "The distance to the next band is the least at one k-point, among the states within 0.1 eV of the edge.", "A density-of-states mass is that of one band with both spins which would hold as many carriers.", "The moments are held in their order, which a real crystal may have lost at 300 K. Another order, even of nearly the same energy, can halve or double a heavy mass.", "These masses can depend strongly on the U, and with the same U two codes differed by a quarter in one of our tests. Real carriers in such a crystal may hop as small polarons, which are left out.", "The remaining notes are on the crystal's structure and ground state.", "In our tests on oxides of divalent Mn or Ni, the gap in r²SCAN with a U was mostly too narrow, by up to 1.8 eV.", "r²SCAN+U can choose the wrong magnetic order, or give one to a crystal that really has none."], "caution": "Some of these results are doubtful; see the notes after them.", "structure": {"cell": {"a": 7.559, "c": 12.936}, "sites": [["Mn", "3a", 0.1229, 0, "2/3"], ["Mn", "3b", 0.2558, 0, "1/6"], ["H", "6c", 0.024, 0.6262, 0.733], ["H", "6c", 0.2851, 0.5995, 0.9291], ["B", "6c", 0.2404, 0.5483, 0.4621], ["P", "6c", 0.0881, 0.3334, 0.0986], ["O", "6c", 0.0137, 0.2248, 0.6657], ["O", "6c", 0.0453, 0.457, 0.5173], ["O", "6c", 0.0772, 0.8658, 0.5101], ["O", "6c", 0.1544, 0.7508, 0.7249], ["O", "6c", 0.2087, 0.5853, 0.8659], ["O", "6c", 0.2453, 0.7146, 0.3975]], "relaxed_in": "r²SCAN+U (U = 1.7 eV on Mn)", "starting_structure": "a calculated one from the Materials Project"}, "values": {"electron_mass_mₑ": 0.56, "electron_masses_by_direction_mₑ": {"in the ab plane": 0.56, "along c": 0.57}, "electron_density_of_states_mass_mₑ": 0.35, "effective_density_of_conduction_states_at_300_K_per_cm3": 5.3e+18, "conduction_bottom_at": "Γ", "distance_to_the_next_conduction_band_of_its_spin_eV": 0.5, "distance_to_the_conduction_bottom_of_the_other_spin_eV": 0.1, "hole_mass_mₑ": 39, "hole_masses_by_direction_mₑ": {"in the ab plane": 44, "along c": 32}, "hole_density_of_states_mass_mₑ": 11, "effective_density_of_valence_states_at_300_K_per_cm3": 8.7e+20, "valence_top_at": "H", "distance_to_the_next_valence_band_of_its_spin_eV": 0.0, "distance_to_the_valence_top_of_the_other_spin_eV": 0.14}, "ground_state": {"method": "r²SCAN+U", "program": "dft", "energy_above_hull_meV_per_atom": 0, "magnetic_order": "ferrimagnetic"}, "notes_on_the_results": {"notes": ["The remaining notes are on the crystal's structure and ground state.", "Its opposed Mn moments are equal, as in an antiferromagnet, and it counts as ferrimagnetic only because no symmetry relates their sites."], "on_the_method": {"known_error": "We have no test on magnets or on bands as narrow as its holes', whose masses depend strongly on the functional and the U, and whose real carriers often hop as small polarons."}}, "run_times": {"this_property": ["r²SCAN+U single point with band energies, 7 runs (66 atoms, 72 k-points, spin-polarised): from 74 s (bands at 24 k-points) to 12 min (bands at 160 k-points) on 16 vCPUs (Intel Xeon), summing to 44 min.", "BoltzTraP2, band interpolation and Boltzmann transport (66 atoms, 16 bands, 119 irreducible k-points): 6 s on 4 vCPUs (AMD EPYC).", "Together these used 12 vCPU-hours."]}}